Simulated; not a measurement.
{"formula": "K3SmGa3B12S12I", "space_group": "P6_322", "property": "lattice thermal conductivity", "of": {"temperature_K": 300}, "method": {"name": "the phonons' Boltzmann equation with three-phonon, four-phonon and isotope scattering, and wave-like tunnelling between branches, on forces from r²SCAN", "program": "Our DFT code, phono3py 4.13 and FourPhonon 1.3, with our own scripts for the force constants", "known_error": "In our test of r²SCAN near 300 K on 7 crystals with such strongly damped phonons, it was typically a factor of 1.4 from the measured value, and mostly too low."}, "notes": ["The conductivity is a mean over directions, for the perfect lattice as it is at 0 K, whether or not that survives to this temperature.", "The force constants were fitted to the forces in 24 randomly displaced supercells, with Born charges found by perturbation theory in our DFT code with r²SCAN.", "The strongest bonds set the cubic forces' share, which says little of a loosely held atom.", "The carriers' medians are weighted by the heat that each mode carries, and that of the free path needn't be the product of the other two. These medians follow whichever modes still carry the heat, so more scattering can raise them.", "Branches are counted from the lowest at each wavevector.", "The phonons' mesh has 45 wavevectors, and a listed mode's share of the heat is that of all its equivalent wavevectors together. The modes nearest Γ also stand for the longer waves that the mesh misses, so their shares, and those of the lowest frequencies, depend on the mesh. The four-phonon rates are sampled at random, so the lifetime and share of a mode that is scattered mostly that way can be far off.", "Tunnelling between branches is in the conductivity, and is left out of the shares of the heat and of the medians.", "The 4f levels of Sm, which scatter phonons and hold heat in a real crystal, are left out.", "Wavevectors q are in the reciprocal axes of the conventional cell.", "Our tests of these vibrations against measurement had no crystal with a partly filled 4f shell in the core.", "The values leave out spin–orbit coupling.", "The remaining notes are on the crystal's structure and ground state.", "Sm is calculated as trivalent, with its 4f electrons held in the core, so their moment and levels are left out. Its PAW file is pslibrary's, regenerated with an added f projector that was set by agreement with VASP.", "Sm's empty 4f level may really lie below the conduction band, and narrow the gap.", "The gap in r²SCAN is usually too narrow, unless a real 4f level lies inside it.", "The ground state's values with spin–orbit coupling are our DFT code's without it, plus the changes that VASP finds in r²SCAN, since our DFT code can't add it with our PAW files that hold 4f electrons in the core."], "caution": "Some of these results are doubtful; see the notes after them.", "values": {"conductivity_W_per_m_K": 0.47, "conductivity_by_axis_W_per_m_K": {"a": 0.36, "b": 0.36, "c": 0.67}, "isotopically_pure_conductivity_W_per_m_K": 0.47, "conductivity_in_100_nm_grains_W_per_m_K": 0.45, "conductivity_by_axis_within_one_100_nm_grain_W_per_m_K": {"a": 0.35, "b": 0.35, "c": 0.65}, "frequency_below_which_heat_is_carried_in_100_nm_grains_cm-1": {"50%": 57, "90%": 192}, "percent_of_heat_by_the_lowest_three_branches_in_100_nm_grains": 38, "lattice_thermal_diffusivity_mm2_per_s": 0.33, "isochoric_heat_capacity_MJ_per_m3_K": 1.41, "heat_carriers": {"median_free_path_nm": 3.4, "median_speed_km_per_s": 1.6, "median_lifetime_ps": 2.2, "percent_of_heat_capacity_that_carries_half_the_heat": 1.3}, "frequency_below_which_heat_is_carried_cm-1": {"50%": 46, "90%": 190}, "percent_of_heat_by_frequency_cm-1": {"0 to 25": 21, "25 to 50": 30, "50 to 75": 6, "75 to 100": 5, "100 to 125": 2, "125 to 150": 9, "150 to 175": 8, "175 to 200": 11, "200 to 225": 2, "225 to 250": 1, "over 250": 5}, "percent_of_heat_by_branch": {"1": 5, "2": 12, "3": 24, "4": 6, "5": 1, "6": 0, "7 to 192": 52}, "modes_that_carry_the_most_heat": [{"branch": 3, "at": "q = (1/3, 0, 1/5)", "equivalent_wavevectors": 12, "frequency_cm-1": 28, "speed_km_per_s": 1.9, "lifetime_ps": 4.6, "percent_of_heat": 10.9}, {"branch": 3, "at": "q = (1/3, 0, 0)", "equivalent_wavevectors": 6, "frequency_cm-1": 30, "speed_km_per_s": 2.0, "lifetime_ps": 5.3, "percent_of_heat": 8.4}, {"branch": 2, "at": "q = (1/3, 0, 0)", "equivalent_wavevectors": 6, "frequency_cm-1": 17, "speed_km_per_s": 1.1, "lifetime_ps": 12, "percent_of_heat": 5.5}, {"branch": 2, "at": "q = (0, 0, 1/5)", "equivalent_wavevectors": 2, "frequency_cm-1": 21, "speed_km_per_s": 2.6, "lifetime_ps": 7.5, "percent_of_heat": 4.5}, {"branch": 3, "at": "q = (0, 0, 1/5)", "equivalent_wavevectors": 2, "frequency_cm-1": 22, "speed_km_per_s": 2.3, "lifetime_ps": 9.0, "percent_of_heat": 4.3}, {"branch": 1, "at": "q = (1/3, 0, 1/5)", "equivalent_wavevectors": 12, "frequency_cm-1": 19, "speed_km_per_s": 1.7, "lifetime_ps": 2.2, "percent_of_heat": 4.2}, {"branch": 4, "at": "q = (0, 0, 1/5)", "equivalent_wavevectors": 2, "frequency_cm-1": 31, "speed_km_per_s": 3.2, "lifetime_ps": 3.3, "percent_of_heat": 3.4}, {"branch": 61, "at": "q = (1/3, 0, 1/5)", "equivalent_wavevectors": 12, "frequency_cm-1": 172, "speed_km_per_s": 1.9, "lifetime_ps": 1.9, "percent_of_heat": 2.9}], "heat_capacity_weighted_anharmonic_linewidth_percent_of_frequency": 4.9, "cubic_forces_at_classical_thermal_displacements_percent_of_harmonic": 15, "four_phonon_percent_of_heat_carrying_phonons_scattering": 17, "tunnelling_percent_of_conductivity": 54}, "structure": {"cell": {"a": 12.94, "c": 9.311}, "sites": [["K", "6g", 0.782, 0, 0], ["Sm", "2c", "1/3", "2/3", 0.25], ["Ga", "6g", 0.4601, 0, 0], ["B", "12i", 0.2047, 0.5365, 0.7842], ["B", "12i", 0.2527, 0.5889, 0.6064], ["S", "12i", 0.0671, 0.3936, 0.8212], ["S", "12i", 0.1589, 0.5072, 0.447], ["I", "2b", 0, 0, 0.25]], "relaxed_in": "r²SCAN", "starting_structure": "a measured one from the Crystallography Open Database"}, "ground_state": {"method": "r²SCAN", "program": "our DFT code", "energy_above_hull_meV_per_atom": 0, "magnetic_order_without_4f_moments": "none"}, "notes_on_the_results": {"notes": ["The conductivity would be 16% higher without four-phonon scattering, and unchanged in the relaxation-time approximation.", "Our own correction for the longest sound waves, which phono3py's mesh samples poorly, gives 7% of the conductivity.", "The grains' walls are taken to scatter every phonon. The conductivity in grains includes 0.25 W/(m K) of tunnelling, which was calculated again with the walls' scattering added to the modes' widths. The values by axis within one grain include tunnelling.", "Tunnelling isn't calculated again for the mean values without four-phonon scattering and with one isotope of each element, but is held at 0.25 W/(m K).", "By the fitted force constants, the lowest optical mode at Γ is 12 cm⁻¹, with 49% of its kinetic energy on K and 33% on I; and the lowest mode of the waves that double the cell, at M, is 10 cm⁻¹, moving the atoms mostly along c, with 53% of its kinetic energy on K and 46% on I. Under 40 cm⁻¹ the fit can be off by tens of cm⁻¹, and can hide a weak instability. A mode can be low because its atoms are heavy, so these shares needn't show which atom is held most loosely.", "At 300 K its phonons are strongly damped. Heat then also shifts their frequencies, which is left out, and can change the value by a third or more.", "In its harmonic spectrum, by frozen waves, a mode at Γ or on the zone's boundary is too soft, beside the calculation's noise, to be sure of its frequency or that it's real."]}, "run_times": {"this_property": ["Drawing of randomly displaced supercells: 6 s on 4 vCPUs (AMD EPYC).", "Our DFT code, r²SCAN single point, 28 runs: from 26 s (192 atoms, 1 k-point) to 2.9 min (320 atoms, 2 k-points) on 16 vCPUs, summing to 32 min.", "Our DFT code, r²SCAN DFPT permittivity and Born charges with their ground state (64 atoms, 3×3×3 k-mesh, 4×4×4 k-mesh for the field's response in a reduced basis): 19 min on 32 vCPUs (AMD EPYC).", "phono3py and FourPhonon, phonon Boltzmann transport with three-phonon scattering and randomly sampled four-phonon processes, after a fit of force constants to given forces (64 atoms, 45 three-phonon q-points): 9.3 min on 16 vCPUs (AMD EPYC).", "Together these used 21 vCPU-hours."]}}